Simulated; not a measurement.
{"formula": "RbNaFe2Cl8", "space_group": "C2/m", "property": "band gap", "method": {"name": "HSE06, without phonons or spin–orbit coupling", "program": "dft", "known_error": "In our tests on 44 magnetic insulators of 3d metals, HSE06 missed the measured gap, mostly an edge of absorption, by 0.7 eV on average, and was usually too wide."}, "notes": ["Whether the gap is direct is judged in the zone of the magnetic cell, which is twice as large as the crystal's primitive cell and folds its bands.", "Excitations within a partly filled d shell can absorb light far below this gap.", "The remaining notes are on the crystal's structure and ground state.", "r²SCAN+U+rVV10 can choose the wrong magnetic order, or give one to a crystal that really has none."], "structure": {"cell": {"a": 10.225, "b": 7.307, "c": 9.47, "beta": 99.5}, "sites": [["Rb", "2a", 0, 0, 0], ["Na", "2c", 0, 0, 0.5], ["Fe", "4i", 0.4074, 0, 0.7202], ["Cl", "4i", 0.2684, 0, 0.5172], ["Cl", "4i", 0.3194, 0, 0.9176], ["Cl", "8j", 0.0357, 0.2538, 0.7232]], "relaxed_in": "r²SCAN+U+rVV10 (U = 2.5 eV on Fe)", "starting_structure": "a calculated one from the Alexandria database"}, "values": {"band_gap_eV": 3.66, "gap_type": "indirect", "least_direct_gap_eV": 3.7, "sizes_of_the_largest_moments_within_atomic_spheres_μB": {"Fe": 3.94, "Cl": 0.15}}, "ground_state": {"method": "r²SCAN+U+rVV10", "program": "dft", "energy_above_hull_meV_per_atom": 22, "band_gap_eV": 2.76, "magnetic_order": "antiferromagnetic"}, "run_times": {"this_property": ["HSE06 single point with band energies (24 atoms, 12 k-points, bands at 4 k-points, spin-polarised): 34 s on 32 vCPUs (AMD EPYC)."]}}